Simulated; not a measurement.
{"formula": "Ba2InSbSe5", "space_group": "Cmc2_1", "property": "an insulator's quasiparticle gap, as photoemission measures it", "method": {"name": "G₀W₀, starting from the crystal as relaxed in r²SCAN+rVV10", "program": "dft", "settings": {"start": "PBE"}, "as_run": ["G₀W₀ from PBE, by the DFT code, on the structure that r²SCAN+rVV10 relaxed in the DFT code, with the screening's full dependence on frequency and without spin–orbit coupling or phonons."], "by_quantity": ["band gap, least direct gap: G₀W₀ from PBE"], "in_general": "One step of many-body perturbation theory corrects a starting functional's band edges for screened exchange and correlation. Excitons, phonons and spin–orbit coupling, which usually lower absorption edges, are left out. Started from r²SCAN it averaged 0.1 eV above 24 simple solids' measured gaps, and started from HSE06 0.3, scattering by 0.2. From r²SCAN, shallow filled d levels left gaps too narrow, by 1.4 eV in CuCl and 0.5 in ZnO, probably partly because our basis is incomplete. The DFT code calculates the quasiparticle levels. Our own scripts extrapolate them in plane waves and k-points, interpolate the corrections onto the crystal's denser bands, and for heavy atoms may estimate spin–orbit coupling from its effect in r²SCAN.", "caveats": ["One step of GW depends on its start. From PBE it usually leaves gaps too narrow, most with shallow filled d levels, or where it more than doubles PBE's gap."]}, "notes": ["G₀W₀ from PBE, by the DFT code, on the structure that r²SCAN+rVV10 relaxed in the DFT code, with the screening's full dependence on frequency and without spin–orbit coupling or phonons."], "caution": "Some of these results are doubtful; see the notes after them.", "values": {"band_gap_by_G₀W₀_from_PBE_in_eV": 1.59, "least_direct_gap_by_G₀W₀_from_PBE_in_eV": 2.1, "excess_of_the_least_direct_gap_over_the_band_gap_by_G₀W₀_from_PBE_in_eV": 0.51}, "structure": {"cell": {"a": 4.304, "b": 19.022, "c": 13.157}, "sites": [["Ba", "4a", 0, 0.1134, 0], ["Ba", "4a", 0, 0.1297, 0.3788], ["In", "4a", 0, 0.4393, 0.2418], ["Sb", "4a", 0, 0.218, 0.6658], ["Se", "4a", 0, 0.0439, 0.6306], ["Se", "4a", 0, 0.2836, 0.0252], ["Se", "4a", 0, 0.3104, 0.3213], ["Se", "4a", 0, 0.3545, 0.687], ["Se", "4a", 0, 0.4963, 0.9121]], "relaxed_in": "r²SCAN+rVV10", "starting_structure": "a measured one from the Crystallography Open Database"}, "notes_on_the_results": {"notes": ["Band gap by G₀W₀: 1.59 eV, indirect, from a point near k = (0.27, 0.95, 0.01) to Γ. The least direct gap is 2.10 eV, at Γ. Here k is in the reciprocal axes of the conventional cell.", "In PBE, G₀W₀'s two edge states lie 0.83 eV apart. With bare exact exchange in place of PBE's exchange and correlation they would lie 5.9 eV apart, so screening takes back 4.3 eV. The quasiparticles' weights Z are 0.75 at the top and 0.78 at the bottom.", "Convergence: 10 k-points, with the screening and the empty bands cut off at 100 eV, give an unconverged 1.47 eV. Extrapolating the mesh, from 5 and 10 points, changes that by +0.05 eV. Extrapolating the basis, by runs with harder PAW files and cutoffs of up to 260 eV on a coarser mesh, and by a remainder that is fitted to higher cutoffs in small cells, changes it by +0.07 eV. An edge lies between the mesh's points, where the correction is interpolated. The numerical error is about ±0.07 eV, mostly from the basis.", "Spin–orbit coupling narrows r²SCAN's gap by 0.02 eV."], "on_the_method": {"caveats": ["An edge lies between the mesh's points, where the correction is interpolated. The numerical error is about ±0.07 eV, mostly from the basis."], "uncertainty_of_the_calculation": {"band gap": "0.07 eV"}}}, "run_times": {"this_calculation": ["G₀W₀@PBE quasiparticle energies with their ground state, 3 runs (18 atoms): from 20 min (3 k-points, 1,351 bands, 100 eV screening cutoff) to 40 min (3 k-points, 1,458 bands, 105 eV screening cutoff) on 4 vCPUs (Intel Xeon), summing to 86 min.", "G₀W₀@PBE quasiparticle energies with their ground state, 2 runs (18 atoms): 12 min (3 k-points, 2,734 bands, 165 eV screening cutoff) and 20 min (10 k-points, 1,351 bands, 100 eV screening cutoff) on 16 vCPUs (AMD EPYC).", "G₀W₀@PBE quasiparticle energies with their ground state (18 atoms, 3 k-points, 5,269 bands, 260 eV screening cutoff): 75 min on 60 vCPUs (Intel Xeon).", "r²SCAN+rVV10 single point with band energies (18 atoms, 20 k-points, bands at 3 k-points): 45 s on 4 vCPUs (Intel Xeon).", "r²SCAN single point, 2 runs (18 atoms): 50 s (20 k-points) and 2.4 min (80 k-points) on 4 vCPUs (Intel Xeon).", "r²SCAN single point with band energies, 2 runs (18 atoms, 20 k-points): 12 s (bands at 21 k-points) and 18 s (bands at 49 k-points) on 16 vCPUs (AMD EPYC).", "r²SCAN single point with band energies, 2 runs (18 atoms, 20 k-points): 61 s (bands at 2 k-points) and 2.0 min (bands at 17 k-points) on 4 vCPUs (Intel Xeon).", "r²SCAN+SOC single point with band energies (18 atoms, 20 k-points, with a search for the band edges over many further k-points): 68 s on 16 vCPUs (AMD EPYC).", "Together these used 90 vCPU-hours."]}}